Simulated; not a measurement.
{"formula": "SrIrV2O8", "space_group": "P-3m1", "property": "magnetic moments under pressure", "method": {"name": "r²SCAN, from cells of slightly less and more volume with the shape and atoms relaxed, at 0 K", "program": "dft", "known_error": "In our tests of r²SCAN on three strongly magnetic metals, the net moment's fall with pressure was within 12% of the measured one in two of them, but three times too small in YFe₂, and in 29 crystals whose d ln m/d ln V was 1 or more, another meta-GGA found no magnetic order in half, and typically differed by a factor of two in the rest."}, "notes": ["The values leave out spin–orbit coupling.", "The remaining notes are on the crystal's structure and ground state.", "Without a U, r²SCAN can turn an insulating oxide or halide with moments into a metal.", "The magnetic orders were compared without spin–orbit coupling, which is strong on Ir, and can change which is lowest.", "r²SCAN can give a metal moments that are too large, or that the real one lacks, and can choose the wrong order."], "caution": "Some of these results are doubtful; see the notes after them.", "structure": {"cell": {"a": 5.507, "c": 6.731}, "sites": [["Sr", "1a", 0, 0, 0], ["Ir", "1b", 0, 0, 0.5], ["V", "2d", "1/3", "2/3", 0.2427], ["O", "2d", "1/3", "2/3", 0.9987], ["O", "6i", 0.1602, 0.8398, 0.3194]], "relaxed_in": "r²SCAN", "starting_structure": "a calculated one from the Alexandria database"}, "values": {"log_moment_slope_with_log_volume": null, "hydrostatic_bulk_modulus_GPa": null}, "ground_state": {"method": "r²SCAN", "program": "dft", "energy_above_hull_meV_per_atom": 81, "magnetic_order": "antiferromagnetic", "kind_of_order_is_decided_in_this_method": false}, "notes_on_the_results": {"notes": ["Under pressure the cell shears or folds, by up to 12.2%, so no slope is given.", "Its elastic constants didn't settle whether the structure is mechanically stable, and these results are for it with its symmetry kept.", "The remaining notes are on the crystal's structure and ground state.", "The magnetic order is undecided, since the lowest states are too close to rank with confidence.", "A distortion to a lower symmetry strains the crystal by up to 0.2% and shifts atoms by up to 0.02 Å, which is averaged out in the structure that is given.", "The ground state's Fermi level lies about 0.4 eV below a gap of about 1.6 eV, with 2 holes between them for every 24 atoms.", "Spin–orbit coupling takes the ground state's largest spin moment from 0.43 to 0.19 μB."]}, "run_times": {"this_property": ["r²SCAN relaxation in a fixed cell, 7 runs (24 atoms, 243 k-points, spin-polarised): from 69 s (5 steps) to 6.7 min (8 steps) on 16 vCPUs, summing to 25 min."]}}